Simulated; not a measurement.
{"formula": "NaNbO3", "space_group": "Pbcm", "property": "the gap, split-off energies, and Rashba and valley splittings of an insulator", "method": {"name": "a study of the band edges with spin–orbit coupling, starting from the crystal as relaxed in r²SCAN", "program": "dft", "settings": {"functional": "r2SCAN"}, "run_in": "r²SCAN with spin–orbit coupling", "as_run": ["The DFT code calculated the crystal again in r²SCAN with spin–orbit coupling, self-consistently and with no atom moved."], "in_general": "The DFT code finds the band edges self-consistently with spin–orbit coupling, on the ground state's structure. A Rashba or other linear coefficient is half the slope at which the spins' branches part, from where time reversal joins them. In r²SCAN, split-off energies lie typically 5% under the measurements in Carrier and Wei (arXiv:cond-mat/0403409). One giant Rashba splitting matches Sakano's photoemission (arXiv:1205.3005). The gaps are too narrow. The DFT code gives the levels and spins. Our own scripts take their differences and slopes, and take the crystal field out of a split-off energy by Hopfield's model."}, "notes": ["The DFT code calculated the crystal again in r²SCAN with spin–orbit coupling, self-consistently and with no atom moved.", "The crystal has an inversion, which with time reversal keeps every level twofold, so no band's spins are split."], "values": {"band_gap_with_spin–orbit_coupling_in_r²SCAN_in_eV": 2.89, "split-off_energy_of_the_valence_edge_in_r²SCAN_in_eV": null, "spin_splitting_at_the_valence_edge_in_r²SCAN_in_meV": 0, "linear_coefficient_of_the_valence_edge's_spin_splitting_in_r²SCAN_in_eV_Å": 0, "share_of_Rashba's_pattern_in_the_valence_edge's_spins_in_r²SCAN_in_%": 0, "share_of_the_valence_edge's_spins_on_one_axis_in_r²SCAN_in_%": null, "overall_share_of_the_valence_edge's_spins_on_one_axis_in_r²SCAN_in_%": null, "split-off_energy_of_the_conduction_edge_in_r²SCAN_in_eV": null, "spin_splitting_at_the_conduction_edge_in_r²SCAN_in_meV": 0, "linear_coefficient_of_the_conduction_edge's_spin_splitting_in_r²SCAN_in_eV_Å": 0, "share_of_Rashba's_pattern_in_the_conduction_edge's_spins_in_r²SCAN_in_%": 0, "share_of_the_conduction_edge's_spins_on_one_axis_in_r²SCAN_in_%": null, "overall_share_of_the_conduction_edge's_spins_on_one_axis_in_r²SCAN_in_%": null, "valley_splitting_of_the_valence_edge_in_r²SCAN_in_meV": 0}, "structure": {"cell": {"a": 5.503, "b": 5.579, "c": 15.452}, "sites": [["Na", "4c", 0.2582, 0.25, 0], ["Na", "4d", 0.2598, 0.2034, 0.25], ["Nb", "8e", 0.2438, 0.724, 0.1252], ["O", "4c", 0.6827, 0.25, 0], ["O", "4d", 0.1812, 0.7752, 0.25], ["O", "8e", 0.0411, 0.0449, 0.1079], ["O", "8e", 0.4579, 0.0337, 0.6428]], "relaxed_in": "r²SCAN", "starting_structure": "a measured one from the Crystallography Open Database"}, "notes_on_the_results": {"notes": ["Band gap with the coupling: 2.89 eV, indirect, from the zone-boundary point k = (0.5, 0.5, 0) to Γ, against 2.91 eV without it. At the conduction edge's k-point the direct gap is only 8.2 meV wider. Here k is in the reciprocal axes of the conventional cell.", "Without the coupling, neither edge is a threefold level that lies clear of the other bands, so no split-off energy is given."]}, "run_times": {"this_calculation": ["r²SCAN+SOC single point with band energies (40 atoms, 18 k-points, with a search for the band edges over many further k-points): 30 s on 16 vCPUs (AMD EPYC)."]}}